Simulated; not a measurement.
{"formula": "Ti2MoAl", "space_group": "P4/mmm", "property": "optical response and colour of a metal", "method": {"name": "r²SCAN", "program": "dft", "known_error": "In our tests on 21 metals, its reflectance near 633 nm missed the measured one by 4 percentage points in the median, but by 19 to 28 in copper, TiN and AuAl₂, and in an earlier test by 38 in VN."}, "notes": ["The spectrum is that of independent particles, without local fields or spin–orbit coupling. The free electrons' damping isn't calculated, but taken as 0.1 eV. The transitions between bands are smeared by 0.1 eV, and their lifetimes, which would smooth peaks and dips, are left out.", "A reflectance is a flat surface's at normal incidence, and the colour is that of its mirror reflection in daylight. They and ε are means over polarisations. The film is free-standing and has that mean ε, and the sunlight is AM1.5G. The sphere is far smaller than the wavelength, and a value for a range is a mean over photon energy.", "The lowest plasmon is taken as the first energy at which ε₁ rises through zero with an ε₂ under 2, or under 5 if that zero is sharp. The strongest peak of energy loss can lie far higher. Over 8 eV ε₁ often grazes zero, so the plasmon can be many eV wide, and another zero could have counted. Its energy hasn't been tested against measurement."], "values": {"unscreened_plasma_energy_of_free_electrons_eV": 4.14, "least_unscreened_plasma_energy_over_polarisations_eV": 3.47, "polarisation_of_plasmon_and_onset": "across c", "lowest_plasmon_eV": 18.6, "interband_onset_eV": null, "reflectance_percent": {"450 nm": 54, "550 nm": 55, "633 nm": 55, "650 nm": 54}, "permittivity_at_633_nm": {"ε1": 10, "ε2": 28}, "interband_ε2": {"0.5 eV": 45, "0.75 eV": 33, "1 eV": 27, "1.25 eV": 26, "1.5 eV": 28, "2 eV": 29, "3 eV": 23, "5 eV": 9.7}, "colour_CIELAB": {"L*": 79, "a*": 0, "b*": 2, "C*": 2}, "sunlight_absorbed_by_an_opaque_piece_percent": 43, "daylight_through_a_10_nm_film_percent": 16, "width_of_hyperbolic_range_eV": 0.0, "absorption_of_a_small_sphere_in_water_um2_per_um3": {"400 to 700 nm": 9.8, "700 to 1350 nm": 4.1}, "mean_interband_ε2_from_800_to_2500_nm": 30}, "structure": {"cell": {"a": 3.247, "c": 6.087}, "sites": [["Ti", "2g", 0, 0, 0.2345], ["Mo", "1c", 0.5, 0.5, 0], ["Al", "1d", 0.5, 0.5, 0.5]], "relaxed_in": "r²SCAN", "starting_structure": "a calculated one from the Open Quantum Materials Database"}, "ground_state": {"method": "r²SCAN", "program": "dft", "energy_above_hull_meV_per_atom": 0, "magnetic_order": "none"}, "notes_on_the_results": {"notes": ["The free electrons' plasma energy is 4.14 eV (4.4 across c and 3.5 along c). The plasmon is given for light polarised across c, where the crystal conducts best. That polarisation's ε₁ first rises through zero at 0.91 eV, but with an ε₂ of 31 that is too damped to count as a plasmon. The lowest zero that is sharp, or has little loss, is the plasmon at 18.60 eV.", "Up to 8 eV, the mean ε₂ of the transitions between bands has a local peak of 45 at 0.5 eV. For light polarised across c, the ε₂ of the transitions between bands is already over 1 at 0.3 eV, the lowest energy that is looked at, so no onset is given. A clear window, in which it stays under 1 just above the plasmon, is looked for only where the plasmon lies under 5 eV.", "At 633 nm, depending on the polarisation, it reflects 53% across c and 60% along c, a contrast of 7 points.", "The absorption of a small sphere of it in water has no strong, clear peak between 0.5 and 5 eV, but rises to 53 μm² per μm³ by 5 eV. The sphere's plasmon needs ε₁ near −3.5 and a small ε₂.", "From 2.91 eV to 3.26 eV, ε₁ is negative for one polarisation and positive for another, and that is the widest of several such stretches. But to count as hyperbolic it has to be larger in size than ε₂ in both, and no such range is 0.05 eV wide. Within that stretch it comes nearest at 3.14 eV, where ε is −2.9 + 21i across c and 4.0 + 26i along c."]}, "run_times": {"this_property": ["r²SCAN single point with independent-particle optics (4 atoms, 968 k-points, 35 empty bands, k·p interpolation between the k-points): 3.4 min on 4 vCPUs (AMD EPYC)."]}}